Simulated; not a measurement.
{"step": "Al(CH3CH(CH2)CH3)2I* → Al(CH3CH(CH2)CH3)I* + CH3CH(CH2)CH3*", "abbreviations": {"CH3CH(CH2)CH3": "isobutyl, C4H9"}, "face": "θ-CuAl₂(001)", "about": "Part of a network of reactions for the thermal atomic layer deposition of CuAl2 on itself. The slab was cut from the crystal at rev-vdW-DF2's lattice (a = 6.044, c = 4.870 Å), and is 7.1 Å thick, with its lowest 55% of atoms held and Al outermost. In rev-vdW-DF2 it had the lowest surface energy of 29 endings of 9 low-index faces that aren't polar, each in its smallest cell, at chemical potentials midway between those of the film's equilibria with its two neighbouring solids. In rev-vdW-DF2's tests of this slab with Cl, CO and an adatom, a finer k-mesh than the energies' moved an energy of adsorption by up to 0.07 eV (5.8%), a wider cell (where the site was the same) by 0.02 eV (1.8%), and more held layers by 0.10 eV (8.0%), where the percentages are of those energies' mean size. The film is taken to be this form of the crystal, though it may grow in another, or be amorphous.", "method": "Plane-wave PAW DFT in our DFT code. rev-vdW-DF2 made the structures and vibrations, from starts that learned potentials proposed, and r²SCAN+rVV10, optB88-vdW and RPBE are single points on those structures. optB88-vdW is close kin to rev-vdW-DF2, so their agreement shows little, and RPBE has no dispersion, so it binds large fragments too weakly. A star marks what is adsorbed. Each fragment is alone in its cell on a clean face, where a film that grows is crowded and rough. Energies are electronic, with no zero-point energy unless they say so. The slab is Al80Cu30, with its lowest 60 atoms held, in a cell of 1.83 nm² by 27.5 Å, with a dipole correction. Its k-mesh is 2×2 shifted for structures and 3×3 for energies, which are extrapolated from a Gaussian smearing of 0.2 eV. Each energy had a search for lower electronic states. rev-vdW-DF2's also tested for a magnet, and the other methods have spin only where it found one. Wavenumbers are with the slab held still, so by the reduced mass the stretch of a bond to one of its atoms is too low, by up to about half where that atom is much the lighter. Reactants and products are each at their lowest found, and apart, from runs that aren't among those timed here. Free molecules and solids were relaxed in rev-vdW-DF2 too, in cells and meshes of their own, and each method has one cutoff for them and the slab. Atoms count as bonded within 1.22 times the sum of their covalent radii plus 0.1 Å, and hollows of different stacking aren't told apart.", "search": "The learned potential PET-MAD began 18 scans and 40 guesses with the bonds half made, and refined the lowest, which it also tried at 24 other places. Another learned potential climbed from 32 copies of the lowest tops. DFT tried 4 of the lowest paths, and a lower one may exist. Moves between sites and conformers are taken to be faster than the step. One calculator jumped between all these structures, which is the likely cause of any warning on its trajectory's energy.", "known_errors": ["Against 15 barriers of small molecules on Ru, Rh, Ir and NiAl, derived from measurements (three are those of functionals that match molecular beams, one of them RPBE), the mean absolute error was 0.41 eV (46% of the mean size) in rev-vdW-DF2, 0.50 (55%) in r²SCAN+rVV10, 0.35 (39%) in optB88-vdW and 0.16 (18%) in RPBE. On average rev-vdW-DF2 put the 7 from the gas 0.56 eV (77%) too low, the 5 splittings on the surface 0.29 eV (31%) too low and the 3 recombinations 0.28 eV (22%) too high. In rev-vdW-DF2, 29 differences between them of over 0.2 eV (0.87 on average) were 58% off, and 86% had the right sign. So rev-vdW-DF2 missed our pass mark (0.2 eV and 25%, with differences under 50% off and 85% right in sign). RPBE met it. Trends between faces are barely tested. No measured case had a halogen, a precursor or a large ligand, or was on Mo or a silicide.", "In all 26 whole reactions that were checked against tabulated enthalpies (of metal halides, carbonyls and RuO₄), all four methods put the way from the gaseous precursor to the film too far uphill, by a mean 1.6 to 1.9 eV a molecule (47% to 57% of the mean size). Their spread doesn't show this error, and how it's shared among the steps is unknown.", "A random 162 steps were searched again on PET-MAD alone, about three times as hard and from another seed. In rev-vdW-DF2 its top was over 0.1 eV lower (about 14% of a typical barrier) in 24, and that much higher in 11. Only 10 of the lower ones were converged saddles that lead to the products, and those were at most 0.5 eV lower.", "As a test of the program alone, VASP made r²SCAN+rVV10 single points on the same structures for 1099 steps of smaller fragments without spin. Its barriers differed from our DFT code's by a mean 0.004 eV (0.6% of their mean size), and by at most 0.03."], "outcome": "In DFT a rough band between a minimum of the reactants and one of the products showed no saddle above both, so the top is the highest minimum on it.", "top_above_the_reactants_eV": {"rev-vdW-DF2": 0.32, "r²SCAN+rVV10": 0.42, "optB88-vdW": 0.27, "RPBE": 0.21, "range": "0.21 eV, 69% of their mean size (0.15 eV without RPBE)"}, "top_above_the_free_molecule_eV": {"rev-vdW-DF2": -1.38, "r²SCAN+rVV10": -1.3, "optB88-vdW": -1.56, "RPBE": -0.03, "range": "1.53 eV, 143% of their mean size (0.26 eV without RPBE)", "signs": "too near zero to tell"}, "reaction_energy_eV": {"rev-vdW-DF2": -0.14, "r²SCAN+rVV10": -0.11, "optB88-vdW": -0.18, "RPBE": -0.46, "range": "0.35 eV, 157% of their mean size (0.07 eV without RPBE)", "signs": "agree"}, "rates": {"about": "By transition-state theory, at kT/h over the highest in free energy of the top and the two sides, with no tunnelling, diffusion or count of equivalent paths. Where two fragments meet, a constant is per site, and is to be multiplied by both coverages. The adsorbate's atoms vibrate harmonically on a rigid slab, with imaginary modes and those under 50 cm⁻¹ raised to that, which understates the entropy of what is loosely bound.", "°C": [200, 300, 400], "forward": {"rev-vdW-DF2_zero_point_change_to_the_top_eV": 0.0, "rev-vdW-DF2_prefactor_over_the_top_at_300_°C_per_s": "2.0e+13", "log10_rate_constant_per_s": {"rev-vdW-DF2": [9.8, 10.5, 11.0], "r²SCAN+rVV10": [8.8, 9.6, 10.3], "optB88-vdW": [10.4, 11.0, 11.4], "RPBE": [11.0, 11.5, 11.8], "range": [2.2, 1.9, 1.5], "range_without_RPBE": [1.6, 1.4, 1.1]}}, "backward": {"rev-vdW-DF2_zero_point_change_to_the_top_eV": -0.01, "rev-vdW-DF2_prefactor_over_the_top_at_300_°C_per_s": "1.9e+13", "log10_rate_constant_per_s": {"rev-vdW-DF2": [8.5, 9.4, 10.0], "r²SCAN+rVV10": [7.7, 8.8, 9.5], "optB88-vdW": [8.5, 9.4, 10.1], "RPBE": [6.2, 7.5, 8.5], "range": [2.3, 1.9, 1.6], "range_without_RPBE": [0.8, 0.6, 0.6]}}, "from_the_gas": {"about": "Of an ideal gas that is trapped at every collision, and then either leaves or takes this step, on 15 sites a nm².", "collisions_per_site_and_s_at_10_Pa": [4900.0, 4500.0, 4100.0], "log10_chance_per_collision": {"rev-vdW-DF2": [0.0, 0.0, 0.0], "r²SCAN+rVV10": [0.0, 0.0, 0.0], "optB88-vdW": [0.0, 0.0, 0.0], "RPBE": [-5.4, -5.2, -5.0], "range": [5.4, 5.2, 5.0], "range_without_RPBE": [0.0, 0.0, 0.0]}}}, "in_rev-vdW-DF2": {"apart": {"Al(CH3CH(CH2)CH3)2I*": "Al to 2 Al; I to 1 Al", "Al(CH3CH(CH2)CH3)I*": "Al to 2 Al; I to 1 Al", "CH3CH(CH2)CH3*": "C to 1 Al"}, "along_the_path": {"before": {"eV_against_the_top_on_the_structures_mesh": 0.0, "parting_Al1–C15_Å": 2.85, "bonded": "Al to 1 Al; C to 1 Al; I to 1 Al"}, "top": {"eV_against_the_top_on_the_structures_mesh": 0.0, "parting_Al1–C15_Å": 2.85, "bonded": "Al to 1 Al; C to 1 Al; I to 1 Al"}, "after": {"eV_against_the_top_on_the_structures_mesh": -0.46, "parting_Al1–C15_Å": 4.6, "bonded": "Al to 2 Al; C to 1 Al; I to 1 Al"}}, "at_the_top": {"bonds_to_the_slab_Å": {"Al1–Al(s)": [2.54], "C15–Al(s)": [2.05], "I28–Al(s)": [2.92]}, "own_bonds_Å": {"Al1–C2": 1.99, "C2–C5": 1.54, "C5–C7": 1.53, "C5–C11": 1.53, "C15–C18": 1.54, "C18–C20": 1.53, "C18–C24": 1.53, "Al1–I28": 2.7}, "bader_charge_e": -1.22, "bader_charges_e": {"Al1": 1.0, "C2": -0.67, "C5": 0.09, "C7": 0.01, "C11": 0.01, "C15": -0.64, "C18": 0.09, "C20": 0.02, "C24": 0.01, "I28": -0.73}, "work_function_eV": {"clean": 4.06, "with_it": 3.88}, "largest_move_of_a_slab_atom_Å": 0.6, "wavenumbers_cm-1": "28 30 35 41 51 54 62 66 71 76 112 123 134 139 190 232 244 249 255 277 341 348 364 366 381 476 505 591 628 659 786 789 892 895 930 937 938 944 958 991 997 998 1112 1151 1159 1163 1177 1184 1284 1286 1312 1314 1340 1343 1356 1359 1386 1398 1416 1424 1428 1433 1438 1441 1445 1450 2819 2856 2875 2877 2889 2897 2899 2906 2915 2946 2966 2969 2971 2976 2998 2999 3001 3002", "structure_Å": "Al1 0.00 0.00 2.73; C2 0.01 0.88 4.52; H3 -0.79 0.40 5.12; H4 0.96 0.59 5.00; C5 -0.16 2.41 4.53; H6 -0.09 2.75 5.58; C7 0.97 3.09 3.74; H8 0.89 4.19 3.80; H9 0.92 2.81 2.67; H10 1.96 2.80 4.12; C11 -1.52 2.85 3.99; H12 -2.35 2.37 4.55; H13 -1.63 2.58 2.92; H14 -1.65 3.94 4.06; C15 -2.76 -0.65 2.51; H16 -2.29 0.34 2.71; H17 -2.00 -1.45 2.65; C18 -3.87 -0.83 3.57; H19 -3.38 -0.73 4.56; C20 -4.51 -2.22 3.53; H21 -5.19 -2.36 4.38; H22 -5.10 -2.35 2.61; H23 -3.75 -3.02 3.55; C24 -4.93 0.26 3.47; H25 -4.48 1.27 3.51; H26 -5.48 0.18 2.51; H27 -5.66 0.19 4.28; I28 0.87 -2.54 3.08; Al(s) 0.20 0.25 0.21; Al(s) -2.96 -0.53 0.47; Al(s) 0.76 -2.99 0.20"}}, "notes": ["Whatever has over nine atoms other than H is in a wider cell than the rest. Each energy is taken against its own cell's clean slab.", "No barrier was sought between the gas and its adsorbed state."], "run_times": ["a search for a fragment's poses with the learned potential PET-MAD (138 atoms): 1,155 s on 16 vCPUs (AMD EPYC).", "a search for a step's saddles with the learned potential PET-MAD (138 atoms): 869 s on 16 vCPUs (Intel Xeon).", "rev-vdW-DF2 search for a saddle and its ends in our DFT code, with the learned potential PET-MAD choosing the steps, 2 runs (138 atoms): 1,945 to 2,583 s each on 16 vCPUs (AMD EPYC).", "rev-vdW-DF2 relaxation of a slab in our DFT code (110 atoms): 31 s on 16 vCPUs (AMD EPYC).", "rev-vdW-DF2 single point on a slab in our DFT code, with a search for lower electronic states, 3 runs (110 to 138 atoms): 26 to 310 s each on 16 vCPUs (AMD EPYC).", "r²SCAN+rVV10 single point on a slab in our DFT code, with a search for lower electronic states, 2 runs (110 to 138 atoms): 165 to 326 s each on 16 vCPUs (AMD EPYC, Intel Xeon).", "optB88-vdW single point on a slab in our DFT code, with a search for lower electronic states, 2 runs (110 to 138 atoms): 61 to 179 s each on 16 vCPUs (AMD EPYC, Intel Xeon).", "RPBE single point on a slab in our DFT code, with a search for lower electronic states, 2 runs (110 to 138 atoms): 47 to 69 s each on 16 vCPUs (AMD EPYC).", "searches for saddles and their ends with a learned potential, and not DFT (138 atoms): 23 s on one shared H100.", "rev-vdW-DF2 force constants of an adsorbate by finite differences in our DFT code, 5 runs (138 atoms): 725 to 1,564 s each on 16 vCPUs (AMD EPYC, Intel Xeon)."]}